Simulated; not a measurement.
{"material": "amorphous SiO₂/largely crystalline HfO₂ with an oxide layer of 50% Ga and 50% Ta", "family": "dipole layers between amorphous silica and largely crystalline hafnia", "design": {"dopant": "Ta", "codopant": "Ga", "share": 50}, "added_cations_1e14_per_cm2": {"Ga": 3.63, "Ta": 3.63}, "method": "Learned potentials made this structure. NEP89 quenched the two films, and PET-MAD relaxed them, and then, with every mass set to 25 u, melted the middle of the stack at 5000 K, held it at 3200 K for 4.5 ps, cooled it to 1400 K in 9 ps and then to 100 K, and relaxed it. r²SCAN at 500 eV (PAW, Γ point, dipole correction) then relaxed it for up to 12 steps, towards 0.12 eV/Å. Atoms tagged 0 stayed where the potentials put them, and those tagged 2 moved as one body. The undoped stacks' and crystalline oxides' values were calculated beforehand in the DFT code, with the same PAW files. A threshold shift is the vacuum step of a blank, which is the same stack with a layer of HfO₂, less this stack's.", "check_against_measurements": "This method missed its check: for six elements, differences between mean shifts were 0.32 V off, where 0.25 was allowed and predicting no change gives 0.44. That supports a large change's direction, and not its size. The other quantities are unchecked. No measured shift was compared for Ga.", "limits": "There is no silicon channel, gate metal or fixed charge, and the layer was put at the interface by hand. The potentials have no explicit long-range electrostatics. PET-MAD's energies favour large dipoles more than r²SCAN's do, so it probably exaggerates differences between layers. The slab's free faces can set its gap. The melt's height is fixed by an assumed volume for each oxide, which the added thickness mostly repeats.", "note": "This is one small glass. Its step scatters from glass to glass by 0.6 to 1.2 V, depending on the layer, so only the mean of many is a prediction. A state's shares are as the DFT code divides it among the atoms, and another division would give other shares.", "zero_of_the_shifts": "The blank only adds HfO₂ to HfO₂, which should shift nothing, yet its vacuum step lies 0.26 ± 0.05 V from that of the stack with no layer, for an unknown cause. So the zero of these shifts is unsure by about that much, and those from the blank were mostly more negative than the measured ones.", "threshold_shift_of_all_cells_V": {"mean": 0.022, "standard_error": 0.058, "cells": 127, "mean_from_the_stack_with_no_layer": 0.29}, "r2SCAN": {"vacuum_step_hafnia_less_silica_eV": -1.437, "slab_gap_eV": 3.762, "highest_filled_state_shares": {"O": 0.94, "Si": 0.0, "Hf": 0.02, "Ga": 0.02, "Ta": 0.01}, "lowest_empty_state_shares": {"O": 0.37, "Si": 0.01, "Hf": 0.05, "Ga": 0.01, "Ta": 0.57}, "threshold_shift_V": 0.411, "largest_force_left_eV_per_angstrom": 0.074, "dopants": {"Ga": {"effective_coordination_number": 4.1, "oxygen_bond_angstrom": 1.869, "share_of_its_oxygens_on_Si": 0.43, "share_of_its_oxygens_on_Hf": 0.43}, "Ta": {"effective_coordination_number": 5.34, "oxygen_bond_angstrom": 1.965, "share_of_its_oxygens_on_Si": 0.1, "share_of_its_oxygens_on_Hf": 0.75}}, "Si_O_Si_bridges": 43, "oxygens_on_one_Si": 10, "O_O_bonds": 0}, "structure_from_the_learned_potentials": {"cell_angstrom": [10.5, 10.5, 29.0], "elements": "O Si O Si O O O O O O Si O Si O O O O Si O Si O O O Si O O Si O O O O Si Si Si O O Si O Si O O O O O O O Si Si Si O Si O Si Si O Si O O O O Si O Si Si O O O O O O Si O O Hf O O O O O O O Hf O O Hf O O Hf Hf Hf Hf O O O O O Hf O O O O O Hf O Hf Hf Hf O Hf O Hf Hf O O O Hf O Hf Hf O O O O Hf O O O O O O Hf O O Hf O O Hf O O Hf Hf O O O O O O Ga O O Ga O Ta Ta O O O O O Ta O Ta O O O O Ga Ga", "tags": "100011000101101101011011100110011111000111001110001001111000010000000100112112122211122211122211212112212121122112112112212212222112221121122211111111111111111111111111", "positions_angstrom": [[1.547, 2.196, 10.487], [8.499, 0.38, 6.421], [6.005, 5.307, 8.014], [9.253, 5.872, 6.956], [6.62, 2.622, 12.998], [6.7, 3.481, 10.141], [2.183, 1.842, 8.202], [8.112, 10.235, 7.865], [0.698, 2.908, 6.282], [6.019, 9.102, 9.324], [9.8, 2.844, 7.129], [9.665, 6.396, 10.841], [0.895, 1.456, 9.254], [5.594, 0.103, 7.395], [2.946, 3.612, 11.988], [8.889, 0.082, 12.027], [1.512, 9.627, 7.871], [6.223, 8.086, 10.574], [10.091, 1.973, 8.465], [8.786, 7.236, 9.789], [4.295, 4.211, 9.646], [7.318, 10.379, 5.409], [7.492, 0.593, 9.905], [3.907, 4.632, 11.177], [9.087, 8.409, 13.523], [7.854, 5.862, 6.124], [1.434, 7.113, 6.107], [0.837, 9.779, 12.65], [2.618, 8.329, 9.851], [1.994, 0.681, 5.842], [9.397, 4.352, 7.495], [2.602, 8.57, 13.958], [8.942, 10.398, 10.384], [1.408, 3.148, 11.758], [1.278, 7.854, 14.55], [4.834, 7.335, 10.738], [5.011, 2.874, 6.206], [5.503, 6.865, 5.906], [4.252, 7.87, 5.914], [7.241, 6.906, 10.13], [2.99, 8.264, 12.428], [10.497, 0.266, 9.972], [9.069, 6.907, 8.22], [4.816, 9.271, 5.198], [8.956, 8.806, 10.064], [2.896, 5.925, 11.159], [6.699, 3.787, 11.799], [2.5, 8.381, 8.262], [2.096, 2.129, 6.598], [8.59, 2.023, 6.399], [3.287, 7.485, 11.064], [5.71, 4.23, 5.625], [5.738, 3.947, 8.89], [9.596, 5.217, 11.96], [8.11, 4.553, 12.023], [9.805, 9.8, 13.119], [0.269, 4.235, 11.445], [1.685, 7.072, 7.727], [0.053, 6.23, 5.988], [9.991, 10.393, 6.115], [1.025, 9.971, 6.341], [5.334, 4.686, 11.986], [6.66, 10.376, 8.577], [6.28, 5.552, 6.413], [3.852, 8.416, 7.381], [5.303, 1.534, 5.324], [3.381, 3.003, 6.172], [5.571, 2.79, 7.751], [1.128, 8.597, 5.512], [9.956, 5.692, 13.46], [5.718, 0.02, 5.772], [2.946, 6.941, 5.421], [2.984, 2.596, 17.345], [3.138, 1.838, 19.598], [6.396, 9.373, 21.982], [4.128, 5.072, 15.825], [1.453, 1.624, 15.354], [6.393, 4.126, 21.983], [8.211, 0.387, 20.208], [8.146, 3.8, 23.794], [8.145, 9.051, 23.795], [4.643, 5.24, 22.277], [8.374, 5.332, 15.983], [2.513, 8.659, 19.496], [6.455, 1.704, 14.776], [9.894, 9.374, 21.978], [1.152, 1.358, 23.742], [8.144, 10.489, 22.269], [1.181, 4.233, 17.985], [9.763, 1.594, 19.677], [8.299, 3.597, 17.056], [9.897, 1.399, 21.788], [4.646, 1.358, 23.741], [2.892, 4.127, 21.984], [4.662, 5.361, 20.199], [4.475, 1.692, 15.262], [4.646, 10.488, 22.27], [5.908, 8.079, 17.146], [1.142, 3.798, 23.802], [8.415, 1.842, 15.812], [7.957, 7.222, 18.554], [6.395, 6.65, 21.792], [2.894, 7.904, 23.373], [9.041, 7.818, 16.203], [2.894, 2.651, 23.369], [4.719, 3.99, 17.277], [9.895, 2.653, 23.37], [6.414, 10.124, 14.571], [4.579, 9.316, 18.45], [1.14, 9.051, 23.796], [1.144, 5.238, 22.276], [10.298, 6.675, 15.093], [2.819, 10.188, 14.296], [2.897, 1.404, 21.781], [8.102, 5.402, 20.264], [3.128, 6.603, 19.536], [4.64, 3.798, 23.797], [6.375, 6.323, 19.646], [9.717, 6.432, 19.559], [9.898, 4.123, 21.983], [8.137, 1.361, 23.739], [1.171, 5.698, 19.89], [1.151, 6.61, 23.745], [1.143, 10.49, 22.268], [8.093, 2.611, 18.88], [2.899, 6.654, 21.789], [2.893, 9.378, 21.987], [9.894, 6.65, 21.792], [8.146, 6.61, 23.747], [0.901, 0.213, 20.099], [6.451, 1.333, 19.583], [6.393, 1.4, 21.783], [4.646, 9.048, 23.795], [6.395, 7.902, 23.374], [6.335, 5.283, 17.836], [3.264, 7.441, 17.637], [9.895, 7.906, 23.371], [10.476, 8.136, 18.761], [5.004, 7.806, 19.695], [6.392, 2.653, 23.367], [8.146, 5.24, 22.274], [4.645, 6.607, 23.751], [4.182, 9.859, 16.463], [6.142, 0.075, 18.189], [1.249, 10.109, 16.691], [1.215, 5.706, 16.275], [3.764, 7.786, 14.853], [5.307, 8.742, 15.48], [4.894, 2.708, 19.18], [4.589, 0.28, 20.174], [1.481, 0.747, 13.558], [0.91, 2.314, 13.013], [1.14, 9.541, 18.591], [7.464, 6.948, 16.663], [6.658, 7.485, 14.848], [1.172, 2.739, 19.437], [10.35, 2.895, 16.93], [9.775, 4.921, 18.25], [9.907, 0.455, 18.004], [10.248, 1.073, 16.187], [6.377, 3.074, 16.385], [3.06, 0.908, 16.243], [3.054, 4.922, 18.307], [9.892, 0.178, 14.526], [2.956, 0.345, 18.271], [6.566, 8.815, 11.948], [3.013, 6.467, 16.122], [7.27, 8.687, 13.571]]}, "structure_after_r2SCAN": {"cell_angstrom": [10.5, 10.5, 29.0], "elements": "O Si O Si O O O O O O Si O Si O O O O Si O Si O O O Si O O Si O O O O Si Si Si O O Si O Si O O O O O O O Si Si Si O Si O Si Si O Si O O O O Si O Si Si O O O O O O Si O O Hf O O O O O O O Hf O O Hf O O Hf Hf Hf Hf O O O O O Hf O O O O O Hf O Hf Hf Hf O Hf O Hf Hf O O O Hf O Hf Hf O O O O Hf O O O O O O Hf O O Hf O O Hf O O Hf Hf O O O O O O Ga O O Ga O Ta Ta O O O O O Ta O Ta O O O O Ga Ga", "tags": "100011000101101101011011100110011111000111001110001001111000010000000100112112122211122211122211212112212121122112112112212212222112221121122211111111111111111111111111", "positions_angstrom": [[1.574, 2.133, 10.503], [8.499, 0.38, 6.421], [6.005, 5.307, 8.014], [9.253, 5.872, 6.956], [6.798, 2.723, 12.902], [6.764, 3.546, 10.104], [2.183, 1.842, 8.202], [8.112, 10.235, 7.865], [0.698, 2.908, 6.282], [6.064, 9.069, 9.286], [9.8, 2.844, 7.129], [9.788, 6.514, 10.797], [0.899, 1.446, 9.245], [5.594, 0.103, 7.395], [2.969, 3.615, 11.962], [8.909, 0.142, 11.994], [1.512, 9.627, 7.871], [6.262, 8.061, 10.539], [10.091, 1.973, 8.465], [8.817, 7.272, 9.774], [4.311, 4.218, 9.67], [7.318, 10.379, 5.409], [7.46, 0.628, 9.89], [3.951, 4.659, 11.202], [9.263, 8.492, 13.404], [7.854, 5.862, 6.124], [1.434, 7.113, 6.107], [0.948, 9.953, 12.482], [2.632, 8.316, 9.841], [1.994, 0.681, 5.842], [9.397, 4.352, 7.495], [2.785, 8.756, 13.849], [8.926, 10.436, 10.346], [1.422, 3.195, 11.684], [1.451, 8.048, 14.414], [4.878, 7.289, 10.634], [5.011, 2.874, 6.206], [5.503, 6.865, 5.906], [4.252, 7.87, 5.914], [7.298, 6.878, 10.156], [3.159, 8.423, 12.33], [10.484, 0.247, 9.921], [9.069, 6.907, 8.22], [4.816, 9.271, 5.198], [8.899, 8.846, 10.042], [2.95, 5.963, 11.253], [6.803, 3.902, 11.736], [2.5, 8.381, 8.262], [2.096, 2.129, 6.598], [8.59, 2.023, 6.399], [3.359, 7.51, 11.038], [5.71, 4.23, 5.625], [5.738, 3.947, 8.89], [9.717, 5.3, 11.868], [8.204, 4.696, 11.955], [9.947, 9.914, 13.022], [0.32, 4.281, 11.264], [1.685, 7.072, 7.727], [0.053, 6.23, 5.988], [9.991, 10.393, 6.115], [1.025, 9.971, 6.341], [5.396, 4.724, 11.977], [6.66, 10.376, 8.577], [6.28, 5.552, 6.413], [3.852, 8.416, 7.381], [5.303, 1.534, 5.324], [3.381, 3.003, 6.172], [5.571, 2.79, 7.751], [1.128, 8.597, 5.512], [10.176, 5.763, 13.342], [5.718, 0.02, 5.772], [2.946, 6.941, 5.421], [3.19, 2.854, 17.169], [3.353, 2.137, 19.41], [6.611, 9.707, 21.806], [4.293, 5.266, 15.635], [1.648, 1.841, 15.204], [6.608, 4.46, 21.807], [8.422, 0.699, 20.033], [8.361, 4.134, 23.618], [8.36, 9.385, 23.618], [4.858, 5.574, 22.1], [8.636, 5.587, 15.818], [2.738, 8.932, 19.293], [6.671, 1.869, 14.679], [10.109, 9.708, 21.802], [1.367, 1.692, 23.565], [8.359, 10.823, 22.092], [1.388, 4.493, 17.792], [9.985, 1.891, 19.504], [8.526, 3.845, 16.872], [10.112, 1.733, 21.611], [4.861, 1.692, 23.565], [3.107, 4.461, 21.808], [4.89, 5.659, 20.018], [4.697, 1.893, 15.137], [4.861, 10.822, 22.093], [6.166, 8.39, 17.035], [1.358, 4.132, 23.625], [8.623, 2.056, 15.65], [8.182, 7.512, 18.403], [6.61, 6.984, 21.616], [3.109, 8.238, 23.197], [9.268, 8.051, 16.051], [3.109, 2.985, 23.192], [4.942, 4.243, 17.098], [10.11, 2.987, 23.193], [6.629, 10.298, 14.456], [4.804, 9.602, 18.297], [1.355, 9.385, 23.619], [1.36, 5.572, 22.1], [10.458, 6.852, 14.929], [2.964, 10.385, 14.143], [3.112, 1.738, 21.605], [8.302, 5.707, 20.094], [3.336, 6.868, 19.36], [4.855, 4.132, 23.621], [6.582, 6.64, 19.472], [9.934, 6.701, 19.39], [10.113, 4.457, 21.806], [8.352, 1.695, 23.562], [1.385, 6.0, 19.743], [1.366, 6.944, 23.569], [1.358, 10.824, 22.092], [8.312, 2.901, 18.7], [3.114, 6.988, 21.613], [3.108, 9.712, 21.81], [10.109, 6.984, 21.615], [8.361, 6.944, 23.571], [1.112, 0.499, 19.934], [6.672, 1.642, 19.398], [6.608, 1.734, 21.606], [4.861, 9.381, 23.618], [6.61, 8.236, 23.197], [6.541, 5.592, 17.638], [3.559, 7.634, 17.476], [10.11, 8.24, 23.194], [10.682, 8.416, 18.62], [5.221, 8.121, 19.561], [6.608, 2.986, 23.19], [8.362, 5.574, 22.098], [4.86, 6.941, 23.575], [4.353, 10.072, 16.31], [6.332, 0.421, 17.982], [1.454, 10.327, 16.536], [1.415, 5.94, 16.132], [3.958, 7.996, 14.734], [5.499, 8.949, 15.364], [5.11, 3.011, 18.995], [4.807, 0.595, 19.996], [1.586, 0.896, 13.427], [0.841, 2.427, 12.948], [1.343, 9.817, 18.429], [7.688, 7.201, 16.528], [6.836, 7.659, 14.747], [1.374, 3.008, 19.263], [10.556, 3.147, 16.744], [9.989, 5.177, 18.097], [10.119, 0.724, 17.842], [10.445, 1.3, 16.029], [6.603, 3.32, 16.232], [3.26, 1.144, 16.092], [3.256, 5.152, 18.162], [10.07, 0.275, 14.436], [3.158, 0.627, 18.105], [6.564, 8.816, 11.908], [3.208, 6.675, 15.969], [7.441, 8.843, 13.444]]}, "run_times": ["melt and quench of 2 cells with the learned potential PET-MAD, 64 runs (168 atoms): 1,980 to 5,431 s each on 4 vCPUs (AMD EPYC, Intel Xeon).", "r²SCAN relaxation, 128 runs (168 atoms): 87 to 1,129 s each on 16 vCPUs (AMD EPYC, Intel Xeon).", "HSE06 single point, 4 runs (168 atoms): 411 to 964 s each on 16 vCPUs (AMD EPYC, Intel Xeon)."]}